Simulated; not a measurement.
{"formula": "Bi2Cu2O2SeS", "space_group": "P4mm", "property": "lattice thermal conductivity", "of": {"temperature_K": 300}, "method": {"name": "the phonons' Boltzmann equation with three-phonon, four-phonon and isotope scattering, and wave-like tunnelling between branches, on forces from r²SCAN", "program": "The DFT code, phono3py 4.13 and FourPhonon 1.3, with our own scripts for the force constants", "known_error": "In our tests near 300 K, some in PBEsol, crystals that were too anharmonic for this method or had imaginary modes came out at 0.3 to 4 times the measured value."}, "notes": ["Se and S are ordered here on sites with like surroundings, over which a real sample may mix them at random. The conductivity is the ordered model's. Scattering by disorder is left out, so the disordered alloy's may be several times lower, above all where it mixes unlike masses.", "An element's sites are numbered in the order in which the structure lists them.", "Wavevectors q are in the reciprocal axes of the conventional cell.", "The vibrations are calculated without spin–orbit coupling, which can shift them with such heavy atoms.", "The remaining notes are on the crystal's structure and ground state.", "The ground state's two gaps alone don't show whether spin–orbit coupling has inverted the bands.", "r²SCAN puts Cu's and Ag's filled d levels too high, so such a compound's gap is typically 0.6 to 1.1 eV too narrow, and can close.", "With spin–orbit coupling a gap in r²SCAN is usually too narrow, unless the bands are inverted, so it needn't be nearer the real one than the gap without."], "caution": "Some of these results are doubtful; see the notes after them.", "values": {"conductivity_W_per_m_K": null}, "structure": {"cell": {"a": 3.891, "c": 8.831}, "sites": [["Bi", "1a", 0, 0, 0], ["Bi", "1b", 0.5, 0.5, 0.2859], ["Cu", "2c", 0.5, 0, 0.6604], ["O", "2c", 0.5, 0, 0.1394], ["Se", "1a", 0, 0, 0.4735], ["S", "1b", 0.5, 0.5, 0.8097]], "relaxed_in": "r²SCAN", "starting_structure": "a calculated one from the Open Quantum Materials Database"}, "ground_state": {"method": "r²SCAN", "program": "dft", "energy_above_hull_meV_per_atom": 0, "magnetic_order": "none"}, "notes_on_the_results": {"notes": ["The conductivity isn't settled, since at 300 K the calculated widths of its phonons are on average 13.9% of their frequencies, and we trust this perturbation theory only up to 8%. Without four-phonon scattering, whose calculated rates are unsure once they are so high, the mean width would be 9.2%. The fitted force constants give no imaginary phonon.", "The solution itself came to 1.18 W/(m K), as a mean over directions. That and the figures below may be far off, and count as no values. In our tests, crystals that were too anharmonic mostly came out at 0.4 to 0.9 times their measured conductivities, but CuI at 4 times. The force constants were fitted to the forces in 140 randomly displaced supercells, with Born charges found by perturbation theory with r²SCAN.", "By direction, the solution came to 1.49 W/(m K) in the plane of a and b, and 0.56 along c.", "The heat capacity is 2.28 MJ/(m³ K). In displacements as large as classical thermal motion's, the cubic forces are 22% of the harmonic ones. The strongest bonds set that figure, which says little of a loosely held atom. Over all the modes, most of which carry little heat, the phonons' widths are on average 13.9% of their frequencies, and would be 9.2% without four-phonon scattering. Four-phonon collisions make 18% of the scattering of those that carry the heat.", "Half of the heat is carried by phonons below 44 cm⁻¹, and nine tenths below 356, in a spectrum that reaches 502 and whose widest gap runs from 171 to 202. Half is carried by free paths of over 4.1 nm, in modes that hold 2.4% of the heat capacity. Half is carried by phonons that are faster than 2.1 km/s, and half by those that live longer than 3.3 ps. These medians follow whichever modes still carry the heat, so more scattering can raise them. Those figures are of the mean over directions. In the worst one, half of the heat is carried by modes that hold 0.03% of the heat capacity, and the carriers' velocities have a median component that way of 2.3 km/s, and their lifetimes a median of 22 ps. In the best, those are 2.2%, 1.8 km/s and 2.2 ps.", "By frequency, in steps of 50 cm⁻¹ from zero, the shares of the heat are 54, 11, 5, 0, 2, 9, 9, 6 and 4%, with 1% above 450. By branch, counted from the lowest at each wavevector, the first 6 carry 17, 16, 24, 3, 1 and 0%, and the other 18 together 38%.", "These are the 8 modes with the largest shares of the heat on this mesh of 1,183 wavevectors, each with its number of equivalent wavevectors, its frequency, speed and lifetime, and their joint share: branch 3 at q = (1/13, 0, 0), ×4, 28 cm⁻¹, 4.1 km/s, 16 ps, 6.3%; branch 3 at q = (0, 0, 1/7), ×2, 19 cm⁻¹, 3.5 km/s, 53 ps, 5.6%; branch 3 at q = (1/13, 0, 1/7), ×8, 32 cm⁻¹, 3.4 km/s, 9.9 ps, 4.3%; branch 1 at q = (1/13, 0, 1/7), ×8, 16 cm⁻¹, 1.7 km/s, 26 ps, 2.9%; branch 3 at q = (1/13, 1/13, 1/7), ×8, 42 cm⁻¹, 3.2 km/s, 5.8 ps, 2.0%; branch 3 at q = (1/13, 1/13, 0), ×4, 39 cm⁻¹, 3.8 km/s, 6.3 ps, 1.8%; branch 2 at q = (1/13, 0, 0), ×4, 15 cm⁻¹, 2.1 km/s, 16 ps, 1.7%; branch 2 at q = (1/13, 0, 1/7), ×8, 17 cm⁻¹, 1.9 km/s, 11 ps, 1.5%. The modes nearest Γ also stand for the longer waves that the mesh misses, so their shares, and those of the lowest frequencies, depend on the mesh. The four-phonon rates are sampled at random, so the lifetime and share of a mode that is scattered mostly that way can be far off.", "It would be 23% higher without four-phonon scattering, the same with one isotope of each element, and 2% lower by relaxation times, which treat every collision as resisting the flow. Tunnelling between modes gives 24% of it, or 0.28 W/(m K), which is left out of the shares of the heat above. Our own correction for the longest sound waves, which phono3py's mesh samples poorly, gives 9% of the conductivity. In grains of 100 nm, whose walls scatter every phonon, it is 1.04 W/(m K), or 88% as much. That includes 0.28 W/(m K) of tunnelling, which was calculated again with the walls' scattering added to the modes' widths. Of the heat in those grains, tunnelling aside, half is carried below 53 cm⁻¹ and nine tenths below 365, and the lowest three branches carry 50%. With tunnelling, the conductivity within such a grain is 1.36 W/(m K) along a, 1.36 along b and 0.40 along c. Tunnelling isn't calculated again for the mean values without four-phonon scattering and with one isotope of each element, but is held at 0.28 W/(m K).", "By the fitted force constants, the lowest optical mode at Γ is 41 cm⁻¹, moving the atoms mostly perpendicular to c, with 37% of its kinetic energy on Cu, 36% on Bi (19% on Bi2 and 16% on Bi1), 16% on Se and 11% on S; and the lowest mode of the waves that double the cell, at Z, is 18 cm⁻¹, moving the atoms mostly perpendicular to c, with 92% of its kinetic energy on Bi (49% on Bi1 and 43% on Bi2). Under 40 cm⁻¹ the fit can be off by tens of cm⁻¹, and can hide a weak instability. A mode can be low because its atoms are heavy, so these shares needn't show which atom is held most loosely.", "At 300 K its phonons are strongly damped. Heat then also shifts their frequencies, which is left out, and can change the value by a third or more.", "A separate calculation of its harmonic spectrum, by frozen waves, found no imaginary mode at its own wavevectors."]}, "run_times": {"this_property": ["Drawing of randomly displaced supercells: 1 s on 4 vCPUs (AMD EPYC).", "r²SCAN single point, 128 runs: from 13 s (24 atoms, 12 k-points) to 40 s (32 atoms, 15 k-points) on 4 vCPUs (AMD EPYC), summing to 58 min.", "r²SCAN single point, 16 runs: from 6 s (40 atoms, 12 k-points) to 21 s (40 atoms, 3×3×3 k-mesh) on 16 vCPUs (AMD EPYC), summing to 3.6 min.", "r²SCAN DFPT permittivity and Born charges with their ground state (8 atoms, 294 k-points, further k-points of its own for the field's response): 24 s on 16 vCPUs (AMD EPYC).", "phono3py and FourPhonon, phonon Boltzmann transport with three-phonon scattering and randomly sampled four-phonon processes, after a fit of force constants to given forces (8 atoms, 1,183 three-phonon q-points): 2.8 min on 16 vCPUs (AMD EPYC).", "Together these used 5.7 vCPU-hours."]}}